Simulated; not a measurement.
{"formula": "PbAl2Ti2O8", "space_group": "P-3", "property": "electric field gradients and quadrupole couplings", "method": {"name": "r²SCAN", "program": "dft", "known_error": "In our tests on 74 crystals, 83 quadrupole couplings of various elements lay typically 10% from the measured ones, and within 25% four times in five, though small ones can be far off."}, "notes": ["The gradients are for atoms at rest. Vzz is the tensor's principal value of largest size. A coupling is the size of eQVzz/h, for the isotope's tabulated quadrupole moment Q (Stone, IAEA, INDC(NDS)-0833, 2021). A site's number counts its element's sites in the structure's order.", "Spin–orbit coupling is left out, which can move the gradients at and beside Pb. In our tests it moved some heavy elements' by next to nothing, and Bi's in Bi₂Se₃ by over half.", "We haven't compared a gradient at Pb with measurement, so the known error doesn't cover it.", "The remaining notes are on the crystal's structure and ground state.", "In a wide-gap oxide of Ti, V, Nb, Ta, Mo or W, the gap in r²SCAN is typically 0 to 15% below the measured edge of absorption, by our tests.", "With spin–orbit coupling a gap in r²SCAN is usually too narrow, so it needn't be nearer the real one than the gap without."], "values": {"sites": {"Pb": {"Vzz_1e21_V_per_m2": -1.06, "asymmetry": 0.0}, "Al": {"Vzz_1e21_V_per_m2": -0.34, "asymmetry": 0.0, "Vzz_axis": "along c (towards a neighbouring O)", "isotope": "27Al", "quadrupole_coupling_size_MHz": 1.2, "highest_NQR_line_MHz": 0.36}, "Ti": {"Vzz_1e21_V_per_m2": -1.94, "asymmetry": 0.0, "isotope": "49Ti", "quadrupole_coupling_size_MHz": 11.6, "highest_NQR_line_MHz": 2.49}, "O1": {"Vzz_1e21_V_per_m2": 2.66, "asymmetry": 0.0, "isotope": "17O", "quadrupole_coupling_size_MHz": 1.64, "highest_NQR_line_MHz": 0.493}, "O2": {"Vzz_1e21_V_per_m2": -2.87, "asymmetry": 0.4, "isotope": "17O", "quadrupole_coupling_size_MHz": 1.77, "highest_NQR_line_MHz": 0.516}}}, "structure": {"cell": {"a": 5.474, "c": 7.727}, "sites": [["Pb", "1a", 0, 0, 0], ["Al", "2d", "1/3", "2/3", 0.272], ["Ti", "2d", "1/3", "2/3", 0.7235], ["O", "2d", "1/3", "2/3", 0.4966], ["O", "6g", 0.0069, 0.3928, 0.1945]], "relaxed_in": "r²SCAN", "starting_structure": "a calculated one, made by putting other elements into a structure from the Materials Project or the Crystallography Open Database and relaxing it with the learned potential PET-OMat"}, "ground_state": {"method": "r²SCAN", "program": "dft", "energy_above_hull_meV_per_atom": 86, "magnetic_order": "none"}, "notes_on_the_results": {"notes": ["By Löwdin's projections, Al's p orbital along the axis of Vzz holds 0.41 electrons, and the two across it 0.41 each on average. These counts move charge from anions to cations, so they compare only between sites with like neighbours, and to about 0.03 electron. In our tests an imbalance of under 0.2 electron followed the gradient poorly."]}, "run_times": {"this_property": ["r²SCAN single point with electric field gradients (13 atoms, 192 k-points): 19 s on 4 vCPUs (Intel Xeon).", "r²SCAN single point (13 atoms, 192 k-points): 18 s on 4 vCPUs (Intel Xeon).", "Together these used 2.5 vCPU-minutes."]}}